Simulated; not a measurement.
{"formula": "BaPd2As2", "space_group": "I4/mmm", "property": "relaxed structure and ground state", "method": {"name": "AM05", "program": "VASP 6.6.1", "in_general": "The crystal is relaxed with density functional theory in VASP, a plane-wave PAW code, using AM05, a GGA functional, with spin. DFT starts from a learned potential's guess (PET-MAD or PET-OMat) where that lies near the starting structure, and from the starting structure too where the guess goes far. A few collinear magnetic orders are tried wherever a moment survives, and the relaxation keeps the starting symmetry unless such an order lowers it. All this is at 0 K, for perfectly ordered crystals, without zero-point energy, spin–orbit coupling, a Hubbard U or long-range dispersion forces. VASP gives the energies, forces and stresses, and our own optimiser moves the atoms and the cell, with the stress corrected for the finite cutoff."}, "values": {"volume_Å3_per_atom": 20.55, "density_g_per_cm3": 8.08, "formation_energy_eV_per_atom": -0.771, "band_gap_eV": 0.0, "magnetic_order": "none"}, "structure": {"cell": {"a": 4.456, "c": 10.35}, "sites": [["Ba", "2a", 0, 0, 0], ["Pd", "4d", 0, 0.5, 0.25], ["As", "4e", 0, 0, 0.37]], "relaxed_in": "AM05", "starting_structure": "a calculated one from the Materials Project", "before_relaxation": {"space_group": "I4/mmm", "cell": {"a": 4.531, "c": 10.696}, "sites": [["Ba", "2a", 0, 0, 0], ["Pd", "4d", 0, 0.5, 0.25], ["As", "4e", 0, 0, 0.3681]]}}, "notes_on_the_results": {"notes": ["Relaxed BaPd₂As₂: space group I4/mmm, 5 atoms in the primitive cell, 20.55 Å³ per atom, 8.08 g/cm³", "Neighbours: Ba has 8 Pd at 3.41 Å and 8 As at 3.43 Å [2 more As at 3.83 Å]. Pd has 4 As at 2.55 Å, 4 Pd at 3.15 Å and 4 Ba at 3.41 Å [PdAs₄ tetrahedron, angles 104 to 122°]. As has 4 Pd at 2.55 Å, 1 As at 2.69 Å and 4 Ba at 3.43 Å.", "Formation energy: −0.771 eV per atom, from bcc Ba (space group Im-3m), fcc Pd (space group Fm-3m) and grey As (space group R-3m).", "Magnetism: no moments. No lower state came from starting with parallel spins.", "Band gap (AM05): none, so it is a metal. The density of states at the Fermi level, averaged over about 0.1 eV, is 0.43 per eV per atom."]}, "run_times": {"this_calculation": ["The learned potential PET-MAD, first guess at the structure, which DFT may not use (5 atoms): 16 s on 4 vCPUs (Intel Xeon).", "VASP, AM05 single point, 4 runs (5 atoms): from 19 s (243 k-points, light settings) to 49 s (512 k-points) on 16 vCPUs, summing to 2.3 min.", "The learned potential PET-OMat, finite-difference Hessian to precondition DFT's relaxation, 2 runs (5 atoms): 8 to 12 s each on 4 vCPUs.", "VASP, AM05 relaxation, 2 runs (5 atoms): 81 s (200 k-points, 4 steps) and 1.9 min (512 k-points, 3 steps) on 16 vCPUs (AMD EPYC).", "VASP, AM05 single point with band energies (5 atoms, 512 k-points, bands at 128 k-points): 54 s on 16 vCPUs (Intel Xeon).", "Together these used 1.8 vCPU-hours."]}}